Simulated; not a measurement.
{"series": "Oxygen vacancies in amorphous In₂O₃ (in cells of 150 atoms)", "what_changes": "the site, named by the metals about the O that was taken out", "about": "These values are gathered from the members' own records, and the series may have further members that aren't given here. A pair of members is compared in the methods that have both. The methods disagree on it if two put it in opposite orders, each by more than any stated margin, and it's otherwise too close to tell if one is within that margin. Signs are counted likewise. A percentage is null where the mean size is within the margin. Agreement between methods doesn't show that they're right.", "quantities": [{"quantity": "the level (+2/0) from the conduction edge, in eV", "methods_and_checks": ["Plane-wave PAW DFT, in periodic amorphous cells of 52 to 72 metal atoms that a learned potential quenched and r²SCAN relaxed. r²SCAN found the structures, and the hybrids are single points there. DD-PBE0 has 1/ε∞ of exact exchange, and HISS is a double range-separated hybrid. \"HSE06, relaxed\" is no single point, but has each structure converged again in HSE06. At each charge DFT relaxed starting structures about the site, and for a full shell that stayed there a learned potential proposed more. The lowest form at the site was taken, which needn't be the lowest in the cell. Where hops were searched, it then settled, step by step, into any lower minimum that it reaches with its electrons kept, either over less than 0.2 eV or, if that minimum is no hop away, by a way no higher than its lowest hop. Values are for the settled form unless they say otherwise. A vacancy lies at that O site of the perfect film which is left over when all O are matched to those by the least movement, so it can move while trapped electrons stay on some of the same metals. An ionised one often settles at another site, and its main level then includes that move. Annealing, which wasn't done, would let an ionised one find lower sites and the glass close up further about it, and so raise its levels. Where no other start held two electrons, some moved metals or an O by 1 to 3 Å to make room for them, and how fast such a form arises is unknown. A formation energy has the Fermi level at the conduction edge, counts O from ½O₂ and H from ½H₂ at rest, and has Kumagai and Oba's correction for a charge's images. A level (q/q′) is the Fermi level at which those charges tie. Levels are counted from the same method's conduction edge in the perfect cell, with its atoms at rest, so a negative one is in the gap and a positive one in the band. A site that has no such form, as one that traps nothing, has no value. A random sample of defects was repeated, across some tens of amorphous oxides of In or Sn with various other cations. From each method's conduction edge, 136 levels lay on average 0.53 eV higher in r²SCAN than in the RPA with G₀W₀'s edge, and 0.38 higher in HSE06 (20 and 14% of G₀W₀'s gap). DD-PBE0's and HISS's differed from the RPA's by 2 and 4% of it (root mean squares), though their gaps are 19 and 23% wider. None of those was a one-electron level, or that of a hydroxyl's own search. Shallow forms may ionise in a larger cell. Nothing that this method gives for defects in this film has been checked against measurements. Against six measured amorphous oxides with Sn or Mg, HSE06's gaps were on average 31% too narrow, and HISS's and DD-PBE0's 12 and 15% off (root mean squares). What follows is of the same method in oxides of In, Ga and Zn alone. We found no measured thermodynamic level or formation energy of this defect in an amorphous film, so those and their trends with composition are unchecked. In crystalline ZnO, each method makes the vacancy deep, with no stable +1 charge, as is observed. Its filled level's depth there was 32% (1.0 eV) less than its absorption peak's energy in HSE06, which misses our bar of 0.8 eV, and 9 to 11% less in DD-PBE0 and HISS. With no bar set, 53 neutral vacancies' filled levels in amorphous InGaZnO₄ were compared with the mean optical depths of states in two sorts of transistor, which were put down to vacancies only by comparison with DFT. On average HSE06's were 17 and 31% too shallow, DD-PBE0's 36 and 13% too deep, and HISS's within 15%. HSE06's gap of amorphous InGaZnO₄ is 21% under measured ones, and DD-PBE0's and HISS's are 8 to 9% over."], "members": [{"member": "cell 1, site 102 (In3)", "note": "Its defect led to a lower form of the cell. Its trapped form is shallow in r²SCAN.", "r²SCAN": 0.85, "HSE06": 0.8, "HISS": 0.61, "HSE06, relaxed": 0.76}, {"member": "cell 1, site 113 (In4)", "note": "Its trapped form is shallow in r²SCAN.", "r²SCAN": 1.21, "DD-PBE0": 0.81, "HISS": 0.73, "HSE06, relaxed": 1.02}, {"member": "cell 1, site 146 (In4)", "note": "Its trapped form is shallow in r²SCAN.", "r²SCAN": 1.41, "HSE06": 1.29, "DD-PBE0": 1.02, "HISS": 1.0, "HSE06, relaxed": 1.27}, {"member": "cell 1, site 76 (In4)", "note": "It traps nothing in r²SCAN."}, {"member": "cell 2, site 101 (In4)", "note": "It traps nothing in r²SCAN."}, {"member": "cell 2, site 129 (In4)", "note": "It traps nothing in r²SCAN."}, {"member": "cell 2, site 137 (In3)", "r²SCAN": 0.98, "HSE06": 0.78, "DD-PBE0": 0.52, "HISS": 0.39, "HSE06, relaxed": 0.73}, {"member": "cell 2, site 144 (In3)", "note": "Its trapped form is shallow in r²SCAN.", "r²SCAN": 1.03, "HSE06": 0.91, "DD-PBE0": 0.65, "HISS": 0.64}, {"member": "cell 3, site 101 (In3)", "note": "Its trapped form is shallow in r²SCAN.", "r²SCAN": 1.4, "HSE06": 1.29}, {"member": "cell 3, site 116 (In4)", "note": "Its trapped form is shallow in r²SCAN.", "r²SCAN": 1.12, "HSE06": 0.91, "DD-PBE0": 0.66, "HSE06, relaxed": 0.87}, {"member": "cell 3, site 67 (In4)", "note": "Its trapped form is shallow in r²SCAN.", "r²SCAN": 1.19, "HSE06": 1.09, "DD-PBE0": 0.82, "HISS": 0.85}, {"member": "cell 3, site 71 (In3)", "note": "Its trapped form is shallow in r²SCAN.", "r²SCAN": 0.76, "HSE06": 0.68, "DD-PBE0": 0.42, "HISS": 0.46, "HSE06, relaxed": 0.63}, {"member": "cell 4, site 119 (In3)", "note": "Its trapped form is shallow in r²SCAN.", "r²SCAN": 0.46, "HSE06": 0.35, "DD-PBE0": 0.09, "HISS": 0.03, "HSE06, relaxed": 0.33}, {"member": "cell 4, site 148 (In4)", "note": "It traps nothing in r²SCAN."}, {"member": "cell 4, site 62 (In3)", "r²SCAN": 1.43, "HSE06": 1.17, "DD-PBE0": 0.92, "HISS": 0.81, "HSE06, relaxed": 1.15}, {"member": "cell 4, site 82 (In4)", "note": "Its defect led to a lower form of the cell.", "r²SCAN": 0.81, "HSE06": 0.67, "DD-PBE0": 0.41, "HISS": 0.38, "HSE06, relaxed": 0.64}, {"member": "cell 5, site 123 (In4)", "note": "In r²SCAN its lowest trapped form lost its electrons when relaxed further."}, {"member": "cell 5, site 132 (In3)", "note": "Its trapped form is shallow in r²SCAN.", "r²SCAN": 1.01, "HSE06": 0.83, "DD-PBE0": 0.58, "HISS": 0.46, "HSE06, relaxed": 0.8}, {"member": "cell 5, site 60 (In4)", "note": "It traps nothing in r²SCAN."}, {"member": "cell 5, site 92 (In4)", "r²SCAN": 1.2, "DD-PBE0": 0.8, "HISS": 0.75, "HSE06, relaxed": 1.02}, {"member": "cell 6, site 109 (In4)", "note": "It traps nothing in r²SCAN."}, {"member": "cell 6, site 144 (In4)", "note": "It traps nothing in r²SCAN."}, {"member": "cell 6, site 60 (In4)", "note": "Its trapped form is shallow in r²SCAN.", "r²SCAN": 0.89, "HSE06": 0.75, "DD-PBE0": 0.49, "HISS": 0.43, "HSE06, relaxed": 0.69}, {"member": "cell 6, site 63 (In4)", "note": "Its trapped form is shallow in r²SCAN.", "r²SCAN": 1.55, "HSE06": 1.41, "DD-PBE0": 1.15, "HISS": 1.15, "HSE06, relaxed": 1.37}]}, {"quantity": "the level (+2/0) from the conduction edge once each charge has made the most downhill of its lowest few hops, if any, in eV", "methods_and_checks": ["Plane-wave PAW DFT, in periodic amorphous cells of 52 to 72 metal atoms that a learned potential quenched and r²SCAN relaxed. r²SCAN found the structures, and the hybrids are single points there. DD-PBE0 has 1/ε∞ of exact exchange, and HISS is a double range-separated hybrid. \"HSE06, relaxed\" is no single point, but has each structure converged again in HSE06. At each charge DFT relaxed starting structures about the site, and for a full shell that stayed there a learned potential proposed more. The lowest form at the site was taken, which needn't be the lowest in the cell. Where hops were searched, it then settled, step by step, into any lower minimum that it reaches with its electrons kept, either over less than 0.2 eV or, if that minimum is no hop away, by a way no higher than its lowest hop. Values are for the settled form unless they say otherwise. A vacancy lies at that O site of the perfect film which is left over when all O are matched to those by the least movement, so it can move while trapped electrons stay on some of the same metals. An ionised one often settles at another site, and its main level then includes that move. Annealing, which wasn't done, would let an ionised one find lower sites and the glass close up further about it, and so raise its levels. Where no other start held two electrons, some moved metals or an O by 1 to 3 Å to make room for them, and how fast such a form arises is unknown. A formation energy has the Fermi level at the conduction edge, counts O from ½O₂ and H from ½H₂ at rest, and has Kumagai and Oba's correction for a charge's images. A level (q/q′) is the Fermi level at which those charges tie. Levels are counted from the same method's conduction edge in the perfect cell, with its atoms at rest, so a negative one is in the gap and a positive one in the band. A site that has no such form, as one that traps nothing, has no value. A random sample of defects was repeated, across some tens of amorphous oxides of In or Sn with various other cations. From each method's conduction edge, 136 levels lay on average 0.53 eV higher in r²SCAN than in the RPA with G₀W₀'s edge, and 0.38 higher in HSE06 (20 and 14% of G₀W₀'s gap). DD-PBE0's and HISS's differed from the RPA's by 2 and 4% of it (root mean squares), though their gaps are 19 and 23% wider. None of those was a one-electron level, or that of a hydroxyl's own search. Shallow forms may ionise in a larger cell. Nothing that this method gives for defects in this film has been checked against measurements. Against six measured amorphous oxides with Sn or Mg, HSE06's gaps were on average 31% too narrow, and HISS's and DD-PBE0's 12 and 15% off (root mean squares). What follows is of the same method in oxides of In, Ga and Zn alone. We found no measured thermodynamic level or formation energy of this defect in an amorphous film, so those and their trends with composition are unchecked. In crystalline ZnO, each method makes the vacancy deep, with no stable +1 charge, as is observed. Its filled level's depth there was 32% (1.0 eV) less than its absorption peak's energy in HSE06, which misses our bar of 0.8 eV, and 9 to 11% less in DD-PBE0 and HISS. With no bar set, 53 neutral vacancies' filled levels in amorphous InGaZnO₄ were compared with the mean optical depths of states in two sorts of transistor, which were put down to vacancies only by comparison with DFT. On average HSE06's were 17 and 31% too shallow, DD-PBE0's 36 and 13% too deep, and HISS's within 15%. HSE06's gap of amorphous InGaZnO₄ is 21% under measured ones, and DD-PBE0's and HISS's are 8 to 9% over."], "members": [{"member": "cell 1, site 102 (In3)", "note": "Its defect led to a lower form of the cell. Its trapped form is shallow in r²SCAN.", "r²SCAN": 1.14, "HSE06": 1.2, "DD-PBE0": 0.93, "HISS": 1.12, "HSE06, relaxed": 1.14}, {"member": "cell 1, site 113 (In4)", "note": "Its trapped form is shallow in r²SCAN.", "r²SCAN": 1.21, "DD-PBE0": 0.81, "HISS": 0.73, "HSE06, relaxed": 1.02}, {"member": "cell 1, site 146 (In4)", "note": "Its trapped form is shallow in r²SCAN.", "r²SCAN": 1.49, "HSE06": 1.28, "DD-PBE0": 1.02, "HISS": 0.85, "HSE06, relaxed": 1.21}, {"member": "cell 2, site 137 (In3)", "HSE06": 0.96, "DD-PBE0": 0.7, "HISS": 0.73, "HSE06, relaxed": 0.94}, {"member": "cell 2, site 144 (In3)", "note": "Its trapped form is shallow in r²SCAN.", "r²SCAN": 1.18, "HSE06": 1.07, "DD-PBE0": 0.81, "HISS": 0.86}, {"member": "cell 3, site 101 (In3)", "note": "Its trapped form is shallow in r²SCAN.", "r²SCAN": 1.4, "HSE06": 1.29}, {"member": "cell 3, site 116 (In4)", "note": "Its trapped form is shallow in r²SCAN.", "r²SCAN": 1.12, "HSE06": 0.91, "DD-PBE0": 0.66, "HSE06, relaxed": 0.87}, {"member": "cell 3, site 67 (In4)", "note": "Its trapped form is shallow in r²SCAN.", "r²SCAN": 1.19, "HSE06": 1.09, "DD-PBE0": 0.82, "HISS": 0.85}, {"member": "cell 3, site 71 (In3)", "note": "Its trapped form is shallow in r²SCAN.", "r²SCAN": 1.19, "HSE06": 1.11, "DD-PBE0": 0.85, "HISS": 0.91}, {"member": "cell 4, site 119 (In3)", "note": "Its trapped form is shallow in r²SCAN.", "r²SCAN": 1.08, "DD-PBE0": 0.78, "HISS": 0.86}, {"member": "cell 4, site 62 (In3)", "r²SCAN": 1.43, "HSE06": 1.17, "DD-PBE0": 0.92, "HISS": 0.81, "HSE06, relaxed": 1.15}, {"member": "cell 4, site 82 (In4)", "note": "Its defect led to a lower form of the cell.", "r²SCAN": 0.81, "HSE06": 0.67, "DD-PBE0": 0.41, "HISS": 0.38, "HSE06, relaxed": 0.64}, {"member": "cell 5, site 132 (In3)", "note": "Its trapped form is shallow in r²SCAN.", "r²SCAN": 1.01, "HSE06": 0.83, "DD-PBE0": 0.58, "HISS": 0.46, "HSE06, relaxed": 0.8}, {"member": "cell 5, site 92 (In4)", "r²SCAN": 1.2, "DD-PBE0": 0.8, "HISS": 0.75, "HSE06, relaxed": 1.02}, {"member": "cell 6, site 60 (In4)", "note": "Its trapped form is shallow in r²SCAN.", "r²SCAN": 1.0, "HSE06": 0.9, "DD-PBE0": 0.64, "HISS": 0.65, "HSE06, relaxed": 0.85}, {"member": "cell 6, site 63 (In4)", "note": "Its trapped form is shallow in r²SCAN.", "r²SCAN": 1.55, "HSE06": 1.41, "DD-PBE0": 1.15, "HISS": 1.15, "HSE06, relaxed": 1.37}]}, {"quantity": "the level (+2/0) from the conduction edge with both charges at the chosen site, before any settling elsewhere, in eV", "methods_and_checks": ["Plane-wave PAW DFT, in periodic amorphous cells of 52 to 72 metal atoms that a learned potential quenched and r²SCAN relaxed. r²SCAN found the structures, and the hybrids are single points there. DD-PBE0 has 1/ε∞ of exact exchange, and HISS is a double range-separated hybrid. \"HSE06, relaxed\" is no single point, but has each structure converged again in HSE06. At each charge DFT relaxed starting structures about the site, and for a full shell that stayed there a learned potential proposed more. The lowest form at the site was taken, which needn't be the lowest in the cell. Where hops were searched, it then settled, step by step, into any lower minimum that it reaches with its electrons kept, either over less than 0.2 eV or, if that minimum is no hop away, by a way no higher than its lowest hop. Values are for the settled form unless they say otherwise. A vacancy lies at that O site of the perfect film which is left over when all O are matched to those by the least movement, so it can move while trapped electrons stay on some of the same metals. An ionised one often settles at another site, and its main level then includes that move. Annealing, which wasn't done, would let an ionised one find lower sites and the glass close up further about it, and so raise its levels. Where no other start held two electrons, some moved metals or an O by 1 to 3 Å to make room for them, and how fast such a form arises is unknown. A formation energy has the Fermi level at the conduction edge, counts O from ½O₂ and H from ½H₂ at rest, and has Kumagai and Oba's correction for a charge's images. A level (q/q′) is the Fermi level at which those charges tie. Levels are counted from the same method's conduction edge in the perfect cell, with its atoms at rest, so a negative one is in the gap and a positive one in the band. A site that has no such form, as one that traps nothing, has no value. A random sample of defects was repeated, across some tens of amorphous oxides of In or Sn with various other cations. From each method's conduction edge, 136 levels lay on average 0.53 eV higher in r²SCAN than in the RPA with G₀W₀'s edge, and 0.38 higher in HSE06 (20 and 14% of G₀W₀'s gap). DD-PBE0's and HISS's differed from the RPA's by 2 and 4% of it (root mean squares), though their gaps are 19 and 23% wider. None of those was a one-electron level, or that of a hydroxyl's own search. Shallow forms may ionise in a larger cell. Nothing that this method gives for defects in this film has been checked against measurements. Against six measured amorphous oxides with Sn or Mg, HSE06's gaps were on average 31% too narrow, and HISS's and DD-PBE0's 12 and 15% off (root mean squares). What follows is of the same method in oxides of In, Ga and Zn alone. We found no measured thermodynamic level or formation energy of this defect in an amorphous film, so those and their trends with composition are unchecked. In crystalline ZnO, each method makes the vacancy deep, with no stable +1 charge, as is observed. Its filled level's depth there was 32% (1.0 eV) less than its absorption peak's energy in HSE06, which misses our bar of 0.8 eV, and 9 to 11% less in DD-PBE0 and HISS. With no bar set, 53 neutral vacancies' filled levels in amorphous InGaZnO₄ were compared with the mean optical depths of states in two sorts of transistor, which were put down to vacancies only by comparison with DFT. On average HSE06's were 17 and 31% too shallow, DD-PBE0's 36 and 13% too deep, and HISS's within 15%. HSE06's gap of amorphous InGaZnO₄ is 21% under measured ones, and DD-PBE0's and HISS's are 8 to 9% over."], "members": [{"member": "cell 1, site 102 (In3)", "note": "Its defect led to a lower form of the cell. Its trapped form is shallow in r²SCAN.", "r²SCAN": 0.85, "HSE06": 0.8, "HISS": 0.61, "HSE06, relaxed": 0.76}, {"member": "cell 1, site 113 (In4)", "note": "Its trapped form is shallow in r²SCAN.", "r²SCAN": 0.58, "HSE06": 0.46, "DD-PBE0": 0.21, "HISS": 0.12, "HSE06, relaxed": 0.41}, {"member": "cell 1, site 146 (In4)", "note": "Its trapped form is shallow in r²SCAN.", "r²SCAN": 1.15, "HSE06": 0.99, "DD-PBE0": 0.73, "HISS": 0.63, "HSE06, relaxed": 0.95}, {"member": "cell 2, site 144 (In3)", "note": "Its trapped form is shallow in r²SCAN.", "r²SCAN": 0.81, "HSE06": 0.7, "DD-PBE0": 0.44, "HISS": 0.44, "HSE06, relaxed": 0.65}, {"member": "cell 3, site 101 (In3)", "note": "Its trapped form is shallow in r²SCAN.", "r²SCAN": 0.51, "HSE06": 0.49, "DD-PBE0": 0.23}, {"member": "cell 3, site 71 (In3)", "note": "Its trapped form is shallow in r²SCAN.", "r²SCAN": 0.76, "HSE06": 0.68, "DD-PBE0": 0.42, "HISS": 0.46, "HSE06, relaxed": 0.63}, {"member": "cell 4, site 119 (In3)", "note": "Its trapped form is shallow in r²SCAN.", "r²SCAN": 0.46, "HSE06": 0.35, "DD-PBE0": 0.09, "HISS": 0.03, "HSE06, relaxed": 0.33}, {"member": "cell 4, site 62 (In3)", "r²SCAN": 1.43, "HSE06": 1.17, "DD-PBE0": 0.92, "HISS": 0.81, "HSE06, relaxed": 1.15}, {"member": "cell 4, site 82 (In4)", "note": "Its defect led to a lower form of the cell.", "r²SCAN": 0.8, "HSE06": 0.69, "DD-PBE0": 0.43, "HISS": 0.41, "HSE06, relaxed": 0.67}, {"member": "cell 5, site 132 (In3)", "note": "Its trapped form is shallow in r²SCAN.", "r²SCAN": 1.01, "HSE06": 0.83, "DD-PBE0": 0.58, "HISS": 0.46, "HSE06, relaxed": 0.8}, {"member": "cell 6, site 63 (In4)", "note": "Its trapped form is shallow in r²SCAN.", "r²SCAN": 0.73, "HSE06": 0.55, "DD-PBE0": 0.29, "HISS": 0.17, "HSE06, relaxed": 0.5}]}, {"quantity": "the formation energy at charge +2, in eV", "methods_and_checks": ["Plane-wave PAW DFT, in periodic amorphous cells of 52 to 72 metal atoms that a learned potential quenched and r²SCAN relaxed. r²SCAN found the structures, and the hybrids are single points there. DD-PBE0 has 1/ε∞ of exact exchange, and HISS is a double range-separated hybrid. \"HSE06, relaxed\" is no single point, but has each structure converged again in HSE06. At each charge DFT relaxed starting structures about the site, and for a full shell that stayed there a learned potential proposed more. The lowest form at the site was taken, which needn't be the lowest in the cell. Where hops were searched, it then settled, step by step, into any lower minimum that it reaches with its electrons kept, either over less than 0.2 eV or, if that minimum is no hop away, by a way no higher than its lowest hop. Values are for the settled form unless they say otherwise. A vacancy lies at that O site of the perfect film which is left over when all O are matched to those by the least movement, so it can move while trapped electrons stay on some of the same metals. An ionised one often settles at another site, and its main level then includes that move. Annealing, which wasn't done, would let an ionised one find lower sites and the glass close up further about it, and so raise its levels. Where no other start held two electrons, some moved metals or an O by 1 to 3 Å to make room for them, and how fast such a form arises is unknown. A formation energy has the Fermi level at the conduction edge, counts O from ½O₂ and H from ½H₂ at rest, and has Kumagai and Oba's correction for a charge's images. A level (q/q′) is the Fermi level at which those charges tie. Levels are counted from the same method's conduction edge in the perfect cell, with its atoms at rest, so a negative one is in the gap and a positive one in the band. A site that has no such form, as one that traps nothing, has no value. A random sample of defects was repeated, across some tens of amorphous oxides of In or Sn with various other cations. From each method's conduction edge, 136 levels lay on average 0.53 eV higher in r²SCAN than in the RPA with G₀W₀'s edge, and 0.38 higher in HSE06 (20 and 14% of G₀W₀'s gap). DD-PBE0's and HISS's differed from the RPA's by 2 and 4% of it (root mean squares), though their gaps are 19 and 23% wider. None of those was a one-electron level, or that of a hydroxyl's own search. Shallow forms may ionise in a larger cell. Nothing that this method gives for defects in this film has been checked against measurements. Against six measured amorphous oxides with Sn or Mg, HSE06's gaps were on average 31% too narrow, and HISS's and DD-PBE0's 12 and 15% off (root mean squares). What follows is of the same method in oxides of In, Ga and Zn alone. We found no measured thermodynamic level or formation energy of this defect in an amorphous film, so those and their trends with composition are unchecked. In crystalline ZnO, each method makes the vacancy deep, with no stable +1 charge, as is observed. Its filled level's depth there was 32% (1.0 eV) less than its absorption peak's energy in HSE06, which misses our bar of 0.8 eV, and 9 to 11% less in DD-PBE0 and HISS. With no bar set, 53 neutral vacancies' filled levels in amorphous InGaZnO₄ were compared with the mean optical depths of states in two sorts of transistor, which were put down to vacancies only by comparison with DFT. On average HSE06's were 17 and 31% too shallow, DD-PBE0's 36 and 13% too deep, and HISS's within 15%. HSE06's gap of amorphous InGaZnO₄ is 21% under measured ones, and DD-PBE0's and HISS's are 8 to 9% over."], "members": [{"member": "cell 1, site 102 (In3)", "note": "Its defect led to a lower form of the cell.", "r²SCAN": 1.36, "HSE06": 1.34, "DD-PBE0": 1.87, "HISS": 2.4, "HSE06, relaxed": 1.41}, {"member": "cell 1, site 113 (In4)", "note": "Its own metals are In3.", "r²SCAN": 1.29, "HSE06": 1.28, "DD-PBE0": 1.8, "HISS": 2.38, "HSE06, relaxed": 1.34}, {"member": "cell 1, site 146 (In4)", "r²SCAN": 0.89, "HSE06": 0.73, "DD-PBE0": 1.27, "HISS": 1.61, "HSE06, relaxed": 0.77}, {"member": "cell 1, site 76 (In4)", "r²SCAN": 1.55, "HSE06": 1.44, "DD-PBE0": 1.97, "HISS": 2.5, "HSE06, relaxed": 1.55}, {"member": "cell 2, site 101 (In4)", "r²SCAN": 1.64, "HSE06": 1.7, "DD-PBE0": 2.22, "HISS": 2.82, "HSE06, relaxed": 1.77}, {"member": "cell 2, site 129 (In4)", "note": "Its own metals are In3.", "r²SCAN": 0.9, "HSE06": 0.96, "DD-PBE0": 1.48, "HISS": 1.99, "HSE06, relaxed": 1.0}, {"member": "cell 2, site 137 (In3)", "r²SCAN": 1.55, "HSE06": 1.67, "DD-PBE0": 2.18, "HISS": 2.84, "HSE06, relaxed": 1.72}, {"member": "cell 2, site 144 (In3)", "note": "Its own metals are In4.", "r²SCAN": 1.28, "HSE06": 1.28, "DD-PBE0": 1.81, "HISS": 2.31}, {"member": "cell 3, site 101 (In3)", "r²SCAN": 0.51, "HISS": 1.57, "HSE06, relaxed": 0.62}, {"member": "cell 3, site 116 (In4)", "r²SCAN": 1.11, "HSE06": 1.29, "DD-PBE0": 1.8, "HISS": 2.5, "HSE06, relaxed": 1.33}, {"member": "cell 3, site 67 (In4)", "note": "Its own metals are In3.", "r²SCAN": 0.51, "HSE06": 0.55, "DD-PBE0": 1.07, "HISS": 1.57, "HSE06, relaxed": 0.62}, {"member": "cell 3, site 71 (In3)", "r²SCAN": 1.37, "HSE06": 1.41, "DD-PBE0": 1.93, "HISS": 2.48, "HSE06, relaxed": 1.47}, {"member": "cell 4, site 119 (In3)", "r²SCAN": 2.21, "HSE06": 2.25, "DD-PBE0": 2.77, "HISS": 3.32, "HSE06, relaxed": 2.26}, {"member": "cell 4, site 148 (In4)", "r²SCAN": 1.58, "HSE06": 1.68, "DD-PBE0": 2.19, "HISS": 2.9, "HSE06, relaxed": 1.7}, {"member": "cell 4, site 62 (In3)", "r²SCAN": 0.9, "HSE06": 0.87, "DD-PBE0": 1.4, "HISS": 1.75, "HSE06, relaxed": 0.89}, {"member": "cell 4, site 82 (In4)", "note": "Its defect led to a lower form of the cell.", "r²SCAN": 1.79, "HSE06": 1.84, "DD-PBE0": 2.35, "HISS": 2.94, "HSE06, relaxed": 1.89}, {"member": "cell 5, site 123 (In4)", "r²SCAN": 1.55, "HSE06": 1.72, "DD-PBE0": 2.22, "HISS": 3.04, "HSE06, relaxed": 1.79}, {"member": "cell 5, site 132 (In3)", "r²SCAN": 1.09, "HSE06": 1.12, "DD-PBE0": 1.64, "HISS": 2.25, "HSE06, relaxed": 1.16}, {"member": "cell 5, site 60 (In4)", "note": "Its own metals are In3.", "r²SCAN": 1.28, "HSE06": 1.23, "DD-PBE0": 1.75, "HISS": 2.29, "HSE06, relaxed": 1.3}, {"member": "cell 5, site 92 (In4)", "r²SCAN": 0.82, "HSE06": 0.71, "DD-PBE0": 1.24, "HISS": 1.66, "HSE06, relaxed": 0.79}, {"member": "cell 6, site 109 (In4)", "note": "Its own metals are In3.", "r²SCAN": 1.34, "HSE06": 1.33, "DD-PBE0": 1.85, "HISS": 2.4, "HSE06, relaxed": 1.37}, {"member": "cell 6, site 144 (In4)", "r²SCAN": 1.86, "HSE06": 1.84, "DD-PBE0": 2.36, "HISS": 2.96}, {"member": "cell 6, site 60 (In4)", "r²SCAN": 0.94, "HSE06": 1.01, "DD-PBE0": 1.53, "HISS": 2.13, "HSE06, relaxed": 1.1}, {"member": "cell 6, site 63 (In4)", "r²SCAN": 0.72, "HSE06": 0.71, "DD-PBE0": 1.23, "HISS": 1.7, "HSE06, relaxed": 0.78}]}, {"quantity": "the formation energy at charge 0, in eV", "methods_and_checks": ["Plane-wave PAW DFT, in periodic amorphous cells of 52 to 72 metal atoms that a learned potential quenched and r²SCAN relaxed. r²SCAN found the structures, and the hybrids are single points there. DD-PBE0 has 1/ε∞ of exact exchange, and HISS is a double range-separated hybrid. \"HSE06, relaxed\" is no single point, but has each structure converged again in HSE06. At each charge DFT relaxed starting structures about the site, and for a full shell that stayed there a learned potential proposed more. The lowest form at the site was taken, which needn't be the lowest in the cell. Where hops were searched, it then settled, step by step, into any lower minimum that it reaches with its electrons kept, either over less than 0.2 eV or, if that minimum is no hop away, by a way no higher than its lowest hop. Values are for the settled form unless they say otherwise. A vacancy lies at that O site of the perfect film which is left over when all O are matched to those by the least movement, so it can move while trapped electrons stay on some of the same metals. An ionised one often settles at another site, and its main level then includes that move. Annealing, which wasn't done, would let an ionised one find lower sites and the glass close up further about it, and so raise its levels. Where no other start held two electrons, some moved metals or an O by 1 to 3 Å to make room for them, and how fast such a form arises is unknown. A formation energy has the Fermi level at the conduction edge, counts O from ½O₂ and H from ½H₂ at rest, and has Kumagai and Oba's correction for a charge's images. A level (q/q′) is the Fermi level at which those charges tie. Levels are counted from the same method's conduction edge in the perfect cell, with its atoms at rest, so a negative one is in the gap and a positive one in the band. A site that has no such form, as one that traps nothing, has no value. A random sample of defects was repeated, across some tens of amorphous oxides of In or Sn with various other cations. From each method's conduction edge, 136 levels lay on average 0.53 eV higher in r²SCAN than in the RPA with G₀W₀'s edge, and 0.38 higher in HSE06 (20 and 14% of G₀W₀'s gap). DD-PBE0's and HISS's differed from the RPA's by 2 and 4% of it (root mean squares), though their gaps are 19 and 23% wider. None of those was a one-electron level, or that of a hydroxyl's own search. Shallow forms may ionise in a larger cell. Nothing that this method gives for defects in this film has been checked against measurements. Against six measured amorphous oxides with Sn or Mg, HSE06's gaps were on average 31% too narrow, and HISS's and DD-PBE0's 12 and 15% off (root mean squares). What follows is of the same method in oxides of In, Ga and Zn alone. We found no measured thermodynamic level or formation energy of this defect in an amorphous film, so those and their trends with composition are unchecked. In crystalline ZnO, each method makes the vacancy deep, with no stable +1 charge, as is observed. Its filled level's depth there was 32% (1.0 eV) less than its absorption peak's energy in HSE06, which misses our bar of 0.8 eV, and 9 to 11% less in DD-PBE0 and HISS. With no bar set, 53 neutral vacancies' filled levels in amorphous InGaZnO₄ were compared with the mean optical depths of states in two sorts of transistor, which were put down to vacancies only by comparison with DFT. On average HSE06's were 17 and 31% too shallow, DD-PBE0's 36 and 13% too deep, and HISS's within 15%. HSE06's gap of amorphous InGaZnO₄ is 21% under measured ones, and DD-PBE0's and HISS's are 8 to 9% over."], "members": [{"member": "cell 1, site 102 (In3)", "note": "Its defect led to a lower form of the cell. Its trapped form is shallow in r²SCAN.", "r²SCAN": 3.06, "HSE06": 2.95, "DD-PBE0": 2.95, "HISS": 3.61, "HSE06, relaxed": 2.92}, {"member": "cell 1, site 113 (In4)", "note": "Its trapped form is shallow in r²SCAN.", "r²SCAN": 3.71, "HSE06": 3.4, "DD-PBE0": 3.42, "HISS": 3.84, "HSE06, relaxed": 3.39}, {"member": "cell 1, site 146 (In4)", "note": "Its trapped form is shallow in r²SCAN.", "r²SCAN": 3.7, "HSE06": 3.31, "DD-PBE0": 3.31, "HISS": 3.61, "HSE06, relaxed": 3.32}, {"member": "cell 2, site 137 (In3)", "r²SCAN": 3.51, "HSE06": 3.22, "DD-PBE0": 3.22, "HISS": 3.62, "HSE06, relaxed": 3.18}, {"member": "cell 2, site 144 (In3)", "note": "Its trapped form is shallow in r²SCAN.", "r²SCAN": 3.33, "HSE06": 3.1, "DD-PBE0": 3.11, "HISS": 3.59, "HSE06, relaxed": 3.08}, {"member": "cell 3, site 101 (In3)", "note": "Its trapped form is shallow in r²SCAN.", "r²SCAN": 3.32, "HSE06": 3.13, "DD-PBE0": 3.15, "HISS": 3.68, "HSE06, relaxed": 3.13}, {"member": "cell 3, site 116 (In4)", "note": "Its trapped form is shallow in r²SCAN.", "r²SCAN": 3.34, "HSE06": 3.11, "DD-PBE0": 3.12, "HISS": 3.59, "HSE06, relaxed": 3.06}, {"member": "cell 3, site 67 (In4)", "note": "Its trapped form is shallow in r²SCAN.", "r²SCAN": 2.9, "HSE06": 2.72, "DD-PBE0": 2.71, "HISS": 3.27, "HSE06, relaxed": 2.71}, {"member": "cell 3, site 71 (In3)", "note": "Its trapped form is shallow in r²SCAN.", "r²SCAN": 2.88, "HSE06": 2.76, "DD-PBE0": 2.78, "HISS": 3.4, "HSE06, relaxed": 2.74}, {"member": "cell 4, site 119 (In3)", "note": "Its trapped form is shallow in r²SCAN.", "r²SCAN": 3.13, "HSE06": 2.95, "DD-PBE0": 2.94, "HISS": 3.39, "HSE06, relaxed": 2.93}, {"member": "cell 4, site 62 (In3)", "r²SCAN": 3.76, "HSE06": 3.21, "DD-PBE0": 3.24, "HISS": 3.36, "HSE06, relaxed": 3.19}, {"member": "cell 4, site 82 (In4)", "note": "Its defect led to a lower form of the cell.", "r²SCAN": 3.41, "HSE06": 3.18, "DD-PBE0": 3.17, "HISS": 3.69, "HSE06, relaxed": 3.18}, {"member": "cell 5, site 132 (In3)", "note": "Its trapped form is shallow in r²SCAN.", "r²SCAN": 3.1, "HSE06": 2.78, "DD-PBE0": 2.79, "HISS": 3.17, "HSE06, relaxed": 2.77}, {"member": "cell 5, site 92 (In4)", "r²SCAN": 3.23, "HSE06": 2.83, "DD-PBE0": 2.84, "HISS": 3.16, "HSE06, relaxed": 2.83}, {"member": "cell 6, site 60 (In4)", "note": "Its own metals are In3. Its trapped form is shallow in r²SCAN.", "r²SCAN": 2.71, "HSE06": 2.51, "DD-PBE0": 2.52, "HISS": 2.99, "HSE06, relaxed": 2.48}, {"member": "cell 6, site 63 (In4)", "note": "Its trapped form is shallow in r²SCAN.", "r²SCAN": 3.82, "HSE06": 3.53, "DD-PBE0": 3.53, "HISS": 3.99, "HSE06, relaxed": 3.52}], "agreement": {"margin": 0.05, "all methods": {"on_each_member's_sign": {"agree": 16, "disagree": 0}, "on_each_pair's_order": {"agree": 79, "disagree": 18, "too_close_to_tell": 23}}, "HSE06 against r²SCAN": {"on_each_member's_sign": {"agree": 16, "disagree": 0}, "on_each_pair's_order": {"agree": 102, "disagree": 3, "too_close_to_tell": 15}, "mean_difference": -0.264, "mean_absolute_difference_as_percent_of_the_mean_size": 8.0, "mean_absolute_difference_in_changes_between_members_as_percent_of_their_mean_size": 32.3}, "DD-PBE0 against r²SCAN": {"on_each_member's_sign": {"agree": 16, "disagree": 0}, "on_each_pair's_order": {"agree": 102, "disagree": 3, "too_close_to_tell": 15}, "mean_difference": -0.257, "mean_absolute_difference_as_percent_of_the_mean_size": 7.8, "mean_absolute_difference_in_changes_between_members_as_percent_of_their_mean_size": 31.4}, "HISS against r²SCAN": {"on_each_member's_sign": {"agree": 16, "disagree": 0}, "on_each_pair's_order": {"agree": 80, "disagree": 18, "too_close_to_tell": 22}, "mean_difference": 0.191, "mean_absolute_difference_as_percent_of_the_mean_size": 7.9, "mean_absolute_difference_in_changes_between_members_as_percent_of_their_mean_size": 67.2}, "HSE06, relaxed against r²SCAN": {"on_each_member's_sign": {"agree": 16, "disagree": 0}, "on_each_pair's_order": {"agree": 102, "disagree": 3, "too_close_to_tell": 15}, "mean_absolute_difference_as_percent_of_the_mean_size": 8.5, "mean_absolute_difference_in_changes_between_members_as_percent_of_their_mean_size": 31.2}}}, {"quantity": "the barrier of the lowest hop found at charge +2 (the vacancy moves), in eV", "methods_and_checks": ["Plane-wave PAW DFT, in periodic amorphous cells of 52 to 72 metal atoms that a learned potential quenched and r²SCAN relaxed. r²SCAN found the structures, and the hybrids are single points there. DD-PBE0 has 1/ε∞ of exact exchange, and HISS is a double range-separated hybrid. \"HSE06, relaxed\" is no single point, but has each structure converged again in HSE06. At each charge DFT relaxed starting structures about the site, and for a full shell that stayed there a learned potential proposed more. The lowest form at the site was taken, which needn't be the lowest in the cell. Where hops were searched, it then settled, step by step, into any lower minimum that it reaches with its electrons kept, either over less than 0.2 eV or, if that minimum is no hop away, by a way no higher than its lowest hop. Values are for the settled form unless they say otherwise. A vacancy lies at that O site of the perfect film which is left over when all O are matched to those by the least movement, so it can move while trapped electrons stay on some of the same metals. An ionised one often settles at another site, and its main level then includes that move. Annealing, which wasn't done, would let an ionised one find lower sites and the glass close up further about it, and so raise its levels. Where no other start held two electrons, some moved metals or an O by 1 to 3 Å to make room for them, and how fast such a form arises is unknown. A hop moves an O or H by over 1.5 Å to another site, or changes what an H is bonded to. It keeps any trapped electrons at every minimum and saddle on its way, and in r²SCAN has a barrier back of at least 0.15 eV. Its barrier is r²SCAN's highest saddle over the start, with no zero-point energy or correction for images. Where it has several, those within 0.1 eV of that one were tested too, and some lower ones, as where its prefactor is large. Its rate adds the waiting time over any of them that lengthens the wait by a quarter or more in some method. An untested one may still be the slowest. A rate is along that one way, and counts no time in any minimum but the start. A hop's end may fall further. A single hop may be undone, so these aren't the activation energies of diffusion. A hop is a site's lowest of its sort in r²SCAN, even where the defect would sooner ionise. A site has no value where none of that sort was converged, and may have none where its search suggests a lower one, so those that have one needn't be typical. Nor has it one in a method in which the hop is shallow, with a filled level at its start or a counted saddle over the conduction edge or within 0.3 eV of it. A random sample of defects was repeated, across some tens of amorphous oxides of In or Sn with various other cations. Against the RPA at the same structures, 227 barriers differed by 14% of their mean in r²SCAN, 8% in HSE06, 7% in DD-PBE0 and 18% in HISS (root mean squares). On average r²SCAN's were 7% lower, and HISS's 7% higher. The following tests are of the same methods in amorphous In–Ga–Zn oxides, and not in this film. Converged again in cells eight times as large, in r²SCAN at the lower cutoff, 61 barriers moved by 0.10 eV (root mean square; 12% of their mean), and most where the defect rearranges the film widely. Nine more had saddles whose filled level lay over r²SCAN's conduction edge or within 0.3 eV of it, and at least four of those ionised. Even with their electrons kept at the defect, the nine fell by 25% on average (17% in HSE06 at those structures), and two by over 75%. Nothing that this method gives for defects in this film has been checked against measurements. Against six measured amorphous oxides with Sn or Mg, HSE06's gaps were on average 31% too narrow, and HISS's and DD-PBE0's 12 and 15% off (root mean squares). What follows is of the same method in oxides of In, Ga and Zn alone. We found no measured barrier or rate that is known to be this defect's, so these values are unchecked. Models of films' anneals and transistors' drift that were built on like calculations have missed their tests against measurements."], "members": [{"member": "cell 1, site 102 (In3)", "note": "Its defect led to a lower form of the cell.", "r²SCAN": 0.31, "HSE06": 0.04, "DD-PBE0": 0.07, "HSE06, relaxed": 0.06}, {"member": "cell 1, site 113 (In4)", "note": "Its own metals are In3.", "r²SCAN": 0.22, "HSE06": 0.25, "DD-PBE0": 0.25, "HISS": 0.31}, {"member": "cell 1, site 76 (In4)", "r²SCAN": 0.34, "HSE06": 0.39, "DD-PBE0": 0.38, "HSE06, relaxed": 0.39}, {"member": "cell 2, site 101 (In4)", "r²SCAN": 0.88, "HSE06": 0.81, "DD-PBE0": 0.82, "HISS": 0.75, "HSE06, relaxed": 0.8}, {"member": "cell 2, site 129 (In4)", "note": "Its own metals are In3.", "r²SCAN": 0.91, "HSE06": 0.84, "DD-PBE0": 0.84, "HISS": 0.79, "HSE06, relaxed": 0.84}, {"member": "cell 2, site 137 (In3)", "r²SCAN": 0.24, "HSE06": 0.22, "DD-PBE0": 0.22, "HISS": 0.18, "HSE06, relaxed": 0.2}, {"member": "cell 2, site 144 (In3)", "note": "Its own metals are In4.", "r²SCAN": 0.66, "HSE06": 0.6, "DD-PBE0": 0.6}, {"member": "cell 3, site 101 (In3)", "r²SCAN": 1.13, "HSE06": 1.14, "DD-PBE0": 1.14, "HISS": 1.23, "HSE06, relaxed": 1.14}, {"member": "cell 3, site 116 (In4)", "r²SCAN": 0.88, "HSE06": 0.77, "DD-PBE0": 0.78, "HISS": 0.73, "HSE06, relaxed": 0.78}, {"member": "cell 3, site 67 (In4)", "note": "Its own metals are In3.", "r²SCAN": 1.13, "HSE06": 1.14, "DD-PBE0": 1.14, "HISS": 1.23, "HSE06, relaxed": 1.14}, {"member": "cell 3, site 71 (In3)", "r²SCAN": 0.43, "HSE06": 0.42, "DD-PBE0": 0.42, "HISS": 0.41, "HSE06, relaxed": 0.42}, {"member": "cell 4, site 119 (In3)", "r²SCAN": 0.22, "HSE06": 0.26, "DD-PBE0": 0.25, "HISS": 0.31, "HSE06, relaxed": 0.23}, {"member": "cell 4, site 148 (In4)", "r²SCAN": 0.35, "HSE06": 0.34, "DD-PBE0": 0.34, "HISS": 0.33, "HSE06, relaxed": 0.32}, {"member": "cell 4, site 62 (In3)", "r²SCAN": 0.86, "HSE06": 0.86, "DD-PBE0": 0.85, "HISS": 1.0, "HSE06, relaxed": 0.86}, {"member": "cell 4, site 82 (In4)", "note": "Its defect led to a lower form of the cell.", "r²SCAN": 0.39, "HSE06": 0.36, "DD-PBE0": 0.37, "HISS": 0.38, "HSE06, relaxed": 0.36}, {"member": "cell 5, site 123 (In4)", "r²SCAN": 0.43, "HSE06": 0.37, "DD-PBE0": 0.38, "HSE06, relaxed": 0.32}, {"member": "cell 5, site 132 (In3)", "r²SCAN": 0.62, "HSE06": 0.46, "DD-PBE0": 0.47, "HISS": 0.3, "HSE06, relaxed": 0.48}, {"member": "cell 5, site 60 (In4)", "note": "Its own metals are In3.", "r²SCAN": 0.48, "HISS": 0.62, "HSE06, relaxed": 0.53}, {"member": "cell 5, site 92 (In4)", "r²SCAN": 0.94}, {"member": "cell 6, site 109 (In4)", "note": "Its own metals are In3.", "r²SCAN": 0.27, "HSE06": 0.17, "DD-PBE0": 0.18, "HISS": 0.07}, {"member": "cell 6, site 144 (In4)", "r²SCAN": 0.25, "HSE06": 0.22, "DD-PBE0": 0.23, "HISS": 0.21}, {"member": "cell 6, site 60 (In4)", "r²SCAN": 0.7, "HSE06": 0.61, "DD-PBE0": 0.62, "HISS": 0.49, "HSE06, relaxed": 0.61}, {"member": "cell 6, site 63 (In4)", "r²SCAN": 0.92, "HSE06": 0.9, "DD-PBE0": 0.91, "HISS": 0.95, "HSE06, relaxed": 0.91}]}]}